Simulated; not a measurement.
{"formula": "C16H20MnN8O6", "space_group": "P-1", "property": "infrared spectrum", "method": {"name": "r²SCAN+rVV10, from the harmonic vibrations at Γ and the Born charges, with those charges from Berry phases, and with the electronic permittivity in HSE06", "program": "dft", "known_error": "In our tests of r²SCAN on 200 measured infrared and Raman lines of 41 crystals, half of the frequencies were within 1.6% and nine in ten within 7%, soft ones worst, but no intensity was compared with a measurement; none of those tests was on a magnet."}, "notes": ["In our tests HSE06's electronic permittivity was 5% below the measured one in MnO, and 7 to 25% below PBEsol+U's in four oxides.", "By symmetry, the optical modes are 75Ag, seen in Raman spectra alone; and 75Au, seen in infrared spectra alone.", "Only a few kinds of bond are examined in naming a mode's motion, so it may also stretch others.", "The lines are at their harmonic, transverse frequencies. Stability away from Γ wasn't calculated. Intensities are areas, averaged over directions and for a mole of the formula as it's written. A relative one has the largest as 100, and is null where symmetry forbids the line. Only the main shares of the kinetic energy are given.", "Harmonic stretches of bonds to H lie several per cent above the real ones.", "The remaining notes are on the crystal's structure and ground state.", "r²SCAN makes azides too stable beside N₂. So an azide can seem stable though the real one would release energy by giving off N₂.", "Without a U, the gap in r²SCAN+rVV10 of a compound with moments on an open d shell can be several times too narrow.", "r²SCAN+rVV10 can choose the wrong magnetic order, or give one to a crystal that really has none."], "caution": "Some of these results are doubtful; see the notes after them.", "values": {"infrared_active_lines": 75, "strongest_line_cm-1": 3359, "its_intensity_km_per_mol": 5859, "total_intensity_km_per_mol": 20398, "highest_polar_longitudinal_frequency_cm-1": 3388, "lines": [{"frequency_cm-1": 47, "symmetry": "Au", "relative_intensity": 0, "raman_active": false, "kinetic_energy": "C 39%, N 19%, Mn 17%"}, {"frequency_cm-1": 50, "symmetry": "Ag", "relative_intensity": null, "raman_active": true, "kinetic_energy": "N 70%, O 17%", "motion": "shifts N₃ groups"}, {"frequency_cm-1": 72, "symmetry": "Ag", "relative_intensity": null, "raman_active": true, "kinetic_energy": "C 54%, O 21%, N 18%"}, {"frequency_cm-1": 72, "symmetry": "Au", "relative_intensity": 0, "raman_active": false, "kinetic_energy": "N 78%"}, {"frequency_cm-1": 78, "symmetry": "Au", "relative_intensity": 0, "raman_active": false, "kinetic_energy": "O 39%, C 22%, N 21%"}, {"frequency_cm-1": 81, "symmetry": "Ag", "relative_intensity": null, "raman_active": true, "kinetic_energy": "N 41%, C 34%, O 16%"}, {"frequency_cm-1": 86, "symmetry": "Au", "relative_intensity": 0, "raman_active": false, "kinetic_energy": "C 38%, O 29%, N 15%", "motion": "bends C₁₆H₁₆O₄N₂ groups"}, {"frequency_cm-1": 93, "symmetry": "Ag", "relative_intensity": null, "raman_active": true, "kinetic_energy": "N 33%, C 32%, O 31%"}, {"frequency_cm-1": 100, "symmetry": "Au", "relative_intensity": 0, "raman_active": false, "kinetic_energy": "C 41%, N 25%, O 18%", "motion": "bends C₁₆H₁₆O₄N₂ groups"}, {"frequency_cm-1": 108, "symmetry": "Ag", "relative_intensity": null, "raman_active": true, "kinetic_energy": "N 49%, O 37%"}, {"frequency_cm-1": 110, "symmetry": "Ag", "relative_intensity": null, "raman_active": true, "kinetic_energy": "C 47%, O 24%, N 24%"}, {"frequency_cm-1": 119, "symmetry": "Au", "relative_intensity": 0, "raman_active": false, "kinetic_energy": "C 52%, O 22%", "motion": "bends C₁₆H₁₆O₄N₂ groups"}, {"frequency_cm-1": 128, "symmetry": "Ag", "relative_intensity": null, "raman_active": true, "kinetic_energy": "O 44%, C 25%, N 25%"}, {"frequency_cm-1": 130, "symmetry": "Au", "relative_intensity": 0, "raman_active": false, "kinetic_energy": "O 41%, C 25%, N 25%", "motion": "bends C₁₆H₁₆O₄N₂ groups"}, {"frequency_cm-1": 138, "symmetry": "Au", "relative_intensity": 1, "raman_active": false, "kinetic_energy": "N 40%, C 38%"}, {"frequency_cm-1": 139, "symmetry": "Au", "relative_intensity": 0, "raman_active": false, "kinetic_energy": "C 54%, H 21%", "motion": "bends C₁₆H₁₆O₄N₂ groups"}, {"frequency_cm-1": 142, "symmetry": "Ag", "relative_intensity": null, "raman_active": true, "kinetic_energy": "N 33%, C 33%, O 27%"}, {"frequency_cm-1": 155, "symmetry": "Ag", "relative_intensity": null, "raman_active": true, "kinetic_energy": "C 35%, N 30%, O 28%"}, {"frequency_cm-1": 160, "symmetry": "Ag", "relative_intensity": null, "raman_active": true, "kinetic_energy": "N 60%, O 21%"}, {"frequency_cm-1": 165, "symmetry": "Au", "relative_intensity": 1, "raman_active": false, "kinetic_energy": "N 54%, O 25%"}, {"frequency_cm-1": 174, "symmetry": "Ag", "relative_intensity": null, "raman_active": true, "kinetic_energy": "O 41%, C 37%", "motion": "bends C₁₆H₁₆O₄N₂ groups"}, {"frequency_cm-1": 176, "symmetry": "Au", "relative_intensity": 0, "raman_active": false, "kinetic_energy": "O 34%, N 28%, Mn 18%"}, {"frequency_cm-1": 179, "symmetry": "Au", "relative_intensity": 1, "raman_active": false, "kinetic_energy": "O 32%, C 25%, N 21%"}, {"frequency_cm-1": 184, "symmetry": "Ag", "relative_intensity": null, "raman_active": true, "kinetic_energy": "H 43%, C 37%", "motion": "bends C₁₆H₁₆O₄N₂ groups"}, {"frequency_cm-1": 194, "symmetry": "Au", "relative_intensity": 3, "raman_active": false, "kinetic_energy": "O 54%, Mn 27%"}, {"frequency_cm-1": 205, "symmetry": "Au", "relative_intensity": 0, "raman_active": false, "kinetic_energy": "Mn 42%, C 26%, N 15%"}, {"frequency_cm-1": 208, "symmetry": "Ag", "relative_intensity": null, "raman_active": true, "kinetic_energy": "O 43%, N 42%"}, {"frequency_cm-1": 216, "symmetry": "Ag", "relative_intensity": null, "raman_active": true, "kinetic_energy": "O 39%, C 30%, N 24%"}, {"frequency_cm-1": 217, "symmetry": "Au", "relative_intensity": 1, "raman_active": false, "kinetic_energy": "O 33%, N 26%, C 17%"}, {"frequency_cm-1": 227, "symmetry": "Ag", "relative_intensity": null, "raman_active": true, "kinetic_energy": "C 40%, O 36%, N 15%", "motion": "bends C₁₆H₁₆O₄N₂ groups"}, {"frequency_cm-1": 245, "symmetry": "Au", "relative_intensity": 2, "raman_active": false, "kinetic_energy": "O 40%, C 38%", "motion": "bends C₁₆H₁₆O₄N₂ groups"}, {"frequency_cm-1": 247, "symmetry": "Ag", "relative_intensity": null, "raman_active": true, "kinetic_energy": "N 41%, O 31%, C 21%"}, {"frequency_cm-1": 270, "symmetry": "Ag", "relative_intensity": null, "raman_active": true, "kinetic_energy": "O 49%, C 31%", "motion": "bends C₁₆H₁₆O₄N₂ groups"}, {"frequency_cm-1": 275, "symmetry": "Au", "relative_intensity": 1, "raman_active": false, "kinetic_energy": "N 64%, Mn 24%", "motion": "stretches Mn–N"}, {"frequency_cm-1": 286, "symmetry": "Au", "relative_intensity": 0, "raman_active": false, "kinetic_energy": "C 39%, O 21%, N 18%", "motion": "bends C₁₆H₁₆O₄N₂ groups"}, {"frequency_cm-1": 332, "symmetry": "Ag", "relative_intensity": null, "raman_active": true, "kinetic_energy": "O 59%, N 19%", "motion": "shifts H₂O groups"}, {"frequency_cm-1": 349, "symmetry": "Au", "relative_intensity": 2, "raman_active": false, "kinetic_energy": "O 42%, C 31%"}, {"frequency_cm-1": 357, "symmetry": "Au", "relative_intensity": 0, "raman_active": false, "kinetic_energy": "O 47%, C 27%", "motion": "stretches Mn–O"}, {"frequency_cm-1": 373, "symmetry": "Ag", "relative_intensity": null, "raman_active": true, "kinetic_energy": "C 65%, H 18%", "motion": "bends C₁₆H₁₆O₄N₂ groups"}, {"frequency_cm-1": 392, "symmetry": "Au", "relative_intensity": 0, "raman_active": false, "kinetic_energy": "C 51%, H 30%", "motion": "bends C₁₆H₁₆O₄N₂ groups"}, {"frequency_cm-1": 404, "symmetry": "Ag", "relative_intensity": null, "raman_active": true, "kinetic_energy": "C 58%, H 27%", "motion": "bends C₁₆H₁₆O₄N₂ groups"}, {"frequency_cm-1": 416, "symmetry": "Ag", "relative_intensity": null, "raman_active": true, "kinetic_energy": "C 62%, H 27%", "motion": "bends C₁₆H₁₆O₄N₂ groups"}, {"frequency_cm-1": 420, "symmetry": "Ag", "relative_intensity": null, "raman_active": true, "kinetic_energy": "O 45%, C 38%", "motion": "bends C₁₆H₁₆O₄N₂ groups"}, {"frequency_cm-1": 421, "symmetry": "Au", "relative_intensity": 0, "raman_active": false, "kinetic_energy": "C 70%, H 28%", "motion": "bends C₁₆H₁₆O₄N₂ groups"}, {"frequency_cm-1": 445, "symmetry": "Au", "relative_intensity": 4, "raman_active": false, "kinetic_energy": "C 43%, O 31%", "motion": "bends C₁₆H₁₆O₄N₂ groups"}, {"frequency_cm-1": 494, "symmetry": "Ag", "relative_intensity": null, "raman_active": true, "kinetic_energy": "C 45%, N 25%, O 15%", "motion": "bends C₁₆H₁₆O₄N₂ groups"}, {"frequency_cm-1": 509, "symmetry": "Au", "relative_intensity": 0, "raman_active": false, "kinetic_energy": "C 52%, O 20%", "motion": "bends C₁₆H₁₆O₄N₂ groups"}, {"frequency_cm-1": 574, "symmetry": "Ag", "relative_intensity": null, "raman_active": true, "kinetic_energy": "C 39%, O 37%", "motion": "bends C₁₆H₁₆O₄N₂ groups"}, {"frequency_cm-1": 580, "symmetry": "Au", "relative_intensity": 1, "raman_active": false, "kinetic_energy": "O 38%, C 37%", "motion": "bends C₁₆H₁₆O₄N₂ groups"}, {"frequency_cm-1": 591, "symmetry": "Au", "relative_intensity": 10, "raman_active": false, "kinetic_energy": "H 92%", "motion": "turns H₂O groups"}, {"frequency_cm-1": 618, "symmetry": "Ag", "relative_intensity": null, "raman_active": true, "kinetic_energy": "H 57%, N 32%", "motion": "turns H₂O groups"}, {"frequency_cm-1": 620, "symmetry": "Au", "relative_intensity": 11, "raman_active": false, "kinetic_energy": "H 56%, N 32%", "motion": "turns H₂O groups"}, {"frequency_cm-1": 641, "symmetry": "Au", "relative_intensity": 0, "raman_active": false, "kinetic_energy": "N 96%", "motion": "bends N₃ groups"}, {"frequency_cm-1": 642, "symmetry": "Ag", "relative_intensity": null, "raman_active": true, "kinetic_energy": "N 97%", "motion": "bends N₃ groups"}, {"frequency_cm-1": 656, "symmetry": "Ag", "relative_intensity": null, "raman_active": true, "kinetic_energy": "N 58%, C 21%"}, {"frequency_cm-1": 657, "symmetry": "Au", "relative_intensity": 2, "raman_active": false, "kinetic_energy": "N 70%", "motion": "bends N₃ groups"}, {"frequency_cm-1": 667, "symmetry": "Au", "relative_intensity": 0, "raman_active": false, "kinetic_energy": "C 72%", "motion": "bends C₁₆H₁₆O₄N₂ groups"}, {"frequency_cm-1": 668, "symmetry": "Ag", "relative_intensity": null, "raman_active": true, "kinetic_energy": "C 58%, H 18%, N 17%", "motion": "bends C₁₆H₁₆O₄N₂ groups"}, {"frequency_cm-1": 673, "symmetry": "Ag", "relative_intensity": null, "raman_active": true, "kinetic_energy": "C 72%", "motion": "bends C₁₆H₁₆O₄N₂ groups"}, {"frequency_cm-1": 675, "symmetry": "Au", "relative_intensity": 0, "raman_active": false, "kinetic_energy": "C 71%, H 16%", "motion": "bends C₁₆H₁₆O₄N₂ groups"}, {"frequency_cm-1": 715, "symmetry": "Au", "relative_intensity": 3, "raman_active": false, "kinetic_energy": "C 58%, H 18%", "motion": "bends C₁₆H₁₆O₄N₂ groups"}, {"frequency_cm-1": 719, "symmetry": "Ag", "relative_intensity": null, "raman_active": true, "kinetic_energy": "C 61%, H 17%, N 15%", "motion": "bends C₁₆H₁₆O₄N₂ groups"}, {"frequency_cm-1": 729, "symmetry": "Ag", "relative_intensity": null, "raman_active": true, "kinetic_energy": "H 93%", "motion": "turns H₂O groups"}, {"frequency_cm-1": 754, "symmetry": "Au", "relative_intensity": 0, "raman_active": false, "kinetic_energy": "H 91%", "motion": "bends C₁₆H₁₆O₄N₂ groups"}, {"frequency_cm-1": 790, "symmetry": "Au", "relative_intensity": 2, "raman_active": false, "kinetic_energy": "C 63%, H 22%", "motion": "bends C₁₆H₁₆O₄N₂ groups"}, {"frequency_cm-1": 793, "symmetry": "Ag", "relative_intensity": null, "raman_active": true, "kinetic_energy": "C 63%, H 24%", "motion": "bends C₁₆H₁₆O₄N₂ groups"}, {"frequency_cm-1": 810, "symmetry": "Ag", "relative_intensity": null, "raman_active": true, "kinetic_energy": "C 50%, O 25%, H 23%", "motion": "bends C₁₆H₁₆O₄N₂ groups"}, {"frequency_cm-1": 816, "symmetry": "Au", "relative_intensity": 0, "raman_active": false, "kinetic_energy": "C 55%, O 22%", "motion": "bends C₁₆H₁₆O₄N₂ groups"}, {"frequency_cm-1": 817, "symmetry": "Ag", "relative_intensity": null, "raman_active": true, "kinetic_energy": "H 75%, C 21%", "motion": "bends C₁₆H₁₆O₄N₂ groups"}, {"frequency_cm-1": 861, "symmetry": "Au", "relative_intensity": 1, "raman_active": false, "kinetic_energy": "C 60%, H 27%"}, {"frequency_cm-1": 862, "symmetry": "Ag", "relative_intensity": null, "raman_active": true, "kinetic_energy": "C 49%, H 45%"}, {"frequency_cm-1": 889, "symmetry": "Au", "relative_intensity": 1, "raman_active": false, "kinetic_energy": "H 65%, C 29%", "motion": "bends C₁₆H₁₆O₄N₂ groups"}, {"frequency_cm-1": 889, "symmetry": "Ag", "relative_intensity": null, "raman_active": true, "kinetic_energy": "H 54%, C 29%, O 16%"}, {"frequency_cm-1": 899, "symmetry": "Ag", "relative_intensity": null, "raman_active": true, "kinetic_energy": "H 70%, C 26%", "motion": "bends C₁₆H₁₆O₄N₂ groups"}, {"frequency_cm-1": 904, "symmetry": "Au", "relative_intensity": 0, "raman_active": false, "kinetic_energy": "H 74%, C 15%", "motion": "turns H₂O groups"}, {"frequency_cm-1": 908, "symmetry": "Ag", "relative_intensity": null, "raman_active": true, "kinetic_energy": "H 67%, C 30%", "motion": "bends C₁₆H₁₆O₄N₂ groups"}, {"frequency_cm-1": 913, "symmetry": "Au", "relative_intensity": 1, "raman_active": false, "kinetic_energy": "H 68%, C 28%", "motion": "bends C₁₆H₁₆O₄N₂ groups"}, {"frequency_cm-1": 945, "symmetry": "Au", "relative_intensity": 0, "raman_active": false, "kinetic_energy": "H 79%, C 21%", "motion": "bends C₁₆H₁₆O₄N₂ groups"}, {"frequency_cm-1": 1002, "symmetry": "Ag", "relative_intensity": null, "raman_active": true, "kinetic_energy": "H 74%, C 26%", "motion": "bends C₁₆H₁₆O₄N₂ groups"}, {"frequency_cm-1": 1011, "symmetry": "Au", "relative_intensity": 0, "raman_active": false, "kinetic_energy": "H 75%, C 25%", "motion": "bends C₁₆H₁₆O₄N₂ groups"}, {"frequency_cm-1": 1027, "symmetry": "Ag", "relative_intensity": null, "raman_active": true, "kinetic_energy": "H 74%, C 26%", "motion": "bends C₁₆H₁₆O₄N₂ groups"}, {"frequency_cm-1": 1028, "symmetry": "Au", "relative_intensity": 0, "raman_active": false, "kinetic_energy": "H 74%, C 26%", "motion": "bends C₁₆H₁₆O₄N₂ groups"}, {"frequency_cm-1": 1039, "symmetry": "Ag", "relative_intensity": null, "raman_active": true, "kinetic_energy": "C 70%, H 29%", "motion": "stretches C–C"}, {"frequency_cm-1": 1051, "symmetry": "Au", "relative_intensity": 0, "raman_active": false, "kinetic_energy": "C 79%, H 18%", "motion": "stretches C–C"}, {"frequency_cm-1": 1065, "symmetry": "Ag", "relative_intensity": null, "raman_active": true, "kinetic_energy": "C 57%, H 42%", "motion": "bends C₁₆H₁₆O₄N₂ groups"}, {"frequency_cm-1": 1066, "symmetry": "Au", "relative_intensity": 0, "raman_active": false, "kinetic_energy": "C 58%, H 42%", "motion": "bends C₁₆H₁₆O₄N₂ groups"}, {"frequency_cm-1": 1101, "symmetry": "Ag", "relative_intensity": null, "raman_active": true, "kinetic_energy": "C 65%, H 31%", "motion": "stretches C–C"}, {"frequency_cm-1": 1116, "symmetry": "Ag", "relative_intensity": null, "raman_active": true, "kinetic_energy": "C 50%, H 44%"}, {"frequency_cm-1": 1122, "symmetry": "Au", "relative_intensity": 0, "raman_active": false, "kinetic_energy": "H 70%, C 22%", "motion": "bends C₁₆H₁₆O₄N₂ groups"}, {"frequency_cm-1": 1161, "symmetry": "Au", "relative_intensity": 4, "raman_active": false, "kinetic_energy": "C 67%", "motion": "stretches C–C"}, {"frequency_cm-1": 1162, "symmetry": "Ag", "relative_intensity": null, "raman_active": true, "kinetic_energy": "C 60%, H 21%", "motion": "stretches C–C"}, {"frequency_cm-1": 1166, "symmetry": "Ag", "relative_intensity": null, "raman_active": true, "kinetic_energy": "H 55%, C 42%", "motion": "bends C₁₆H₁₆O₄N₂ groups"}, {"frequency_cm-1": 1200, "symmetry": "Au", "relative_intensity": 1, "raman_active": false, "kinetic_energy": "N 43%, C 30%, H 25%"}, {"frequency_cm-1": 1202, "symmetry": "Ag", "relative_intensity": null, "raman_active": true, "kinetic_energy": "N 48%, C 28%, H 22%"}, {"frequency_cm-1": 1205, "symmetry": "Au", "relative_intensity": 2, "raman_active": false, "kinetic_energy": "H 73%, C 20%", "motion": "bends C₁₆H₁₆O₄N₂ groups"}, {"frequency_cm-1": 1225, "symmetry": "Ag", "relative_intensity": null, "raman_active": true, "kinetic_energy": "H 76%, C 22%", "motion": "bends C₁₆H₁₆O₄N₂ groups"}, {"frequency_cm-1": 1227, "symmetry": "Au", "relative_intensity": 1, "raman_active": false, "kinetic_energy": "H 75%, C 22%", "motion": "bends C₁₆H₁₆O₄N₂ groups"}, {"frequency_cm-1": 1261, "symmetry": "Au", "relative_intensity": 0, "raman_active": false, "kinetic_energy": "H 78%, C 21%", "motion": "bends C₁₆H₁₆O₄N₂ groups"}, {"frequency_cm-1": 1293, "symmetry": "Ag", "relative_intensity": null, "raman_active": true, "kinetic_energy": "H 57%, C 32%", "motion": "bends C₁₆H₁₆O₄N₂ groups"}, {"frequency_cm-1": 1324, "symmetry": "Ag", "relative_intensity": null, "raman_active": true, "kinetic_energy": "H 90%", "motion": "bends C₁₆H₁₆O₄N₂ groups"}, {"frequency_cm-1": 1326, "symmetry": "Au", "relative_intensity": 0, "raman_active": false, "kinetic_energy": "H 54%, C 32%", "motion": "bends C₁₆H₁₆O₄N₂ groups"}, {"frequency_cm-1": 1331, "symmetry": "Au", "relative_intensity": 0, "raman_active": false, "kinetic_energy": "H 67%, C 32%", "motion": "bends C₁₆H₁₆O₄N₂ groups"}, {"frequency_cm-1": 1331, "symmetry": "Ag", "relative_intensity": null, "raman_active": true, "kinetic_energy": "H 64%, C 33%", "motion": "bends C₁₆H₁₆O₄N₂ groups"}, {"frequency_cm-1": 1353, "symmetry": "Ag", "relative_intensity": null, "raman_active": true, "kinetic_energy": "N 97%", "motion": "stretches N–N symmetrically"}, {"frequency_cm-1": 1354, "symmetry": "Au", "relative_intensity": 0, "raman_active": false, "kinetic_energy": "N 100%", "motion": "stretches N–N symmetrically"}, {"frequency_cm-1": 1361, "symmetry": "Ag", "relative_intensity": null, "raman_active": true, "kinetic_energy": "H 69%, C 30%", "motion": "bends C₁₆H₁₆O₄N₂ groups"}, {"frequency_cm-1": 1377, "symmetry": "Ag", "relative_intensity": null, "raman_active": true, "kinetic_energy": "C 63%, O 33%", "motion": "stretches C–O symmetrically"}, {"frequency_cm-1": 1381, "symmetry": "Au", "relative_intensity": 8, "raman_active": false, "kinetic_energy": "C 62%, O 34%", "motion": "stretches C–O symmetrically"}, {"frequency_cm-1": 1397, "symmetry": "Ag", "relative_intensity": null, "raman_active": true, "kinetic_energy": "H 61%, C 32%", "motion": "bends C₁₆H₁₆O₄N₂ groups"}, {"frequency_cm-1": 1401, "symmetry": "Ag", "relative_intensity": null, "raman_active": true, "kinetic_energy": "H 51%, C 42%"}, {"frequency_cm-1": 1401, "symmetry": "Au", "relative_intensity": 1, "raman_active": false, "kinetic_energy": "H 46%, C 43%"}, {"frequency_cm-1": 1407, "symmetry": "Au", "relative_intensity": 0, "raman_active": false, "kinetic_energy": "H 76%, C 23%", "motion": "bends C₁₆H₁₆O₄N₂ groups"}, {"frequency_cm-1": 1464, "symmetry": "Ag", "relative_intensity": null, "raman_active": true, "kinetic_energy": "H 93%", "motion": "bends C₁₆H₁₆O₄N₂ groups"}, {"frequency_cm-1": 1473, "symmetry": "Au", "relative_intensity": 1, "raman_active": false, "kinetic_energy": "H 89%", "motion": "bends C₁₆H₁₆O₄N₂ groups"}, {"frequency_cm-1": 1482, "symmetry": "Ag", "relative_intensity": null, "raman_active": true, "kinetic_energy": "C 47%, H 45%"}, {"frequency_cm-1": 1484, "symmetry": "Au", "relative_intensity": 1, "raman_active": false, "kinetic_energy": "C 48%, H 44%"}, {"frequency_cm-1": 1499, "symmetry": "Ag", "relative_intensity": null, "raman_active": true, "kinetic_energy": "H 76%, C 22%", "motion": "bends C₁₆H₁₆O₄N₂ groups"}, {"frequency_cm-1": 1503, "symmetry": "Au", "relative_intensity": 1, "raman_active": false, "kinetic_energy": "H 77%, C 21%", "motion": "bends C₁₆H₁₆O₄N₂ groups"}, {"frequency_cm-1": 1534, "symmetry": "Au", "relative_intensity": 7, "raman_active": false, "kinetic_energy": "H 53%, C 39%"}, {"frequency_cm-1": 1535, "symmetry": "Ag", "relative_intensity": null, "raman_active": true, "kinetic_energy": "H 53%, C 40%"}, {"frequency_cm-1": 1541, "symmetry": "Ag", "relative_intensity": null, "raman_active": true, "kinetic_energy": "H 62%, C 25%", "motion": "bends H₂O groups"}, {"frequency_cm-1": 1541, "symmetry": "Au", "relative_intensity": 25, "raman_active": false, "kinetic_energy": "H 59%, C 28%"}, {"frequency_cm-1": 1591, "symmetry": "Ag", "relative_intensity": null, "raman_active": true, "kinetic_energy": "C 67%, N 20%"}, {"frequency_cm-1": 1593, "symmetry": "Au", "relative_intensity": 2, "raman_active": false, "kinetic_energy": "C 66%, N 21%"}, {"frequency_cm-1": 1630, "symmetry": "Au", "relative_intensity": 12, "raman_active": false, "kinetic_energy": "C 52%, H 29%, O 19%", "motion": "stretches C–O antisymmetrically"}, {"frequency_cm-1": 1633, "symmetry": "Ag", "relative_intensity": null, "raman_active": true, "kinetic_energy": "C 54%, H 26%, O 19%", "motion": "stretches C–O antisymmetrically"}, {"frequency_cm-1": 1658, "symmetry": "Au", "relative_intensity": 11, "raman_active": false, "kinetic_energy": "C 78%", "motion": "stretches C–C antisymmetrically"}, {"frequency_cm-1": 1661, "symmetry": "Ag", "relative_intensity": null, "raman_active": true, "kinetic_energy": "C 80%", "motion": "stretches C–C antisymmetrically"}, {"frequency_cm-1": 2118, "symmetry": "Au", "relative_intensity": 77, "raman_active": false, "kinetic_energy": "N 100%", "motion": "stretches N–N antisymmetrically"}, {"frequency_cm-1": 2130, "symmetry": "Ag", "relative_intensity": null, "raman_active": true, "kinetic_energy": "N 100%", "motion": "stretches N–N antisymmetrically"}, {"frequency_cm-1": 3005, "symmetry": "Ag", "relative_intensity": null, "raman_active": true, "kinetic_energy": "H 95%", "motion": "stretches C–H symmetrically"}, {"frequency_cm-1": 3016, "symmetry": "Au", "relative_intensity": 2, "raman_active": false, "kinetic_energy": "H 95%", "motion": "stretches C–H symmetrically"}, {"frequency_cm-1": 3048, "symmetry": "Ag", "relative_intensity": null, "raman_active": true, "kinetic_energy": "H 92%", "motion": "stretches C–H"}, {"frequency_cm-1": 3052, "symmetry": "Au", "relative_intensity": 2, "raman_active": false, "kinetic_energy": "H 94%", "motion": "stretches C–H symmetrically"}, {"frequency_cm-1": 3052, "symmetry": "Ag", "relative_intensity": null, "raman_active": true, "kinetic_energy": "H 93%", "motion": "stretches C–H"}, {"frequency_cm-1": 3067, "symmetry": "Au", "relative_intensity": 0, "raman_active": false, "kinetic_energy": "H 91%", "motion": "stretches C–H antisymmetrically"}, {"frequency_cm-1": 3124, "symmetry": "Ag", "relative_intensity": null, "raman_active": true, "kinetic_energy": "H 90%", "motion": "stretches C–H antisymmetrically"}, {"frequency_cm-1": 3125, "symmetry": "Au", "relative_intensity": 2, "raman_active": false, "kinetic_energy": "H 90%", "motion": "stretches C–H antisymmetrically"}, {"frequency_cm-1": 3160, "symmetry": "Ag", "relative_intensity": null, "raman_active": true, "kinetic_energy": "H 92%", "motion": "stretches C–H"}, {"frequency_cm-1": 3160, "symmetry": "Au", "relative_intensity": 1, "raman_active": false, "kinetic_energy": "H 92%", "motion": "stretches C–H"}, {"frequency_cm-1": 3169, "symmetry": "Ag", "relative_intensity": null, "raman_active": true, "kinetic_energy": "H 91%", "motion": "stretches C–H"}, {"frequency_cm-1": 3169, "symmetry": "Au", "relative_intensity": 6, "raman_active": false, "kinetic_energy": "H 91%", "motion": "stretches C–H"}, {"frequency_cm-1": 3188, "symmetry": "Au", "relative_intensity": 2, "raman_active": false, "kinetic_energy": "H 91%", "motion": "stretches C–H"}, {"frequency_cm-1": 3188, "symmetry": "Ag", "relative_intensity": null, "raman_active": true, "kinetic_energy": "H 91%", "motion": "stretches C–H"}, {"frequency_cm-1": 3217, "symmetry": "Au", "relative_intensity": 0, "raman_active": false, "kinetic_energy": "H 92%", "motion": "stretches C–H"}, {"frequency_cm-1": 3218, "symmetry": "Ag", "relative_intensity": null, "raman_active": true, "kinetic_energy": "H 92%", "motion": "stretches C–H"}, {"frequency_cm-1": 3308, "symmetry": "Ag", "relative_intensity": null, "raman_active": true, "kinetic_energy": "H 96%", "motion": "stretches O–H symmetrically"}, {"frequency_cm-1": 3309, "symmetry": "Au", "relative_intensity": 12, "raman_active": false, "kinetic_energy": "H 96%", "motion": "stretches O–H symmetrically"}, {"frequency_cm-1": 3356, "symmetry": "Ag", "relative_intensity": null, "raman_active": true, "kinetic_energy": "H 92%", "motion": "stretches O–H antisymmetrically"}, {"frequency_cm-1": 3359, "symmetry": "Au", "relative_intensity": 100, "raman_active": false, "kinetic_energy": "H 92%", "motion": "stretches O–H antisymmetrically"}]}, "structure": {"cell": {"a": 5.255, "b": 9.573, "c": 10.326, "alpha": 68.46, "beta": 74.71, "gamma": 79.72}, "sites": [["Mn", "1a", 0, 0, 0], ["C", "2i", 0.0482, 0.6378, 0.8097], ["C", "2i", 0.122, 0.5122, 0.9386], ["C", "2i", 0.1455, 0.1046, 0.673], ["C", "2i", 0.3065, 0.6542, 0.5706], ["C", "2i", 0.3332, 0.1907, 0.5409], ["C", "2i", 0.3588, 0.1656, 0.413], ["C", "2i", 0.4413, 0.7733, 0.7009], ["C", "2i", 0.5001, 0.7154, 0.4529], ["O", "2i", 0.0527, 0.9379, 0.342], ["O", "2i", 0.2177, 0.0773, 0.7884], ["O", "2i", 0.2582, 0.0946, 0.0741], ["N", "2i", 0.2042, 0.5982, 0.273], ["N", "2i", 0.2299, 0.6915, 0.1612], ["N", "2i", 0.2552, 0.7864, 0.0463], ["N", "2i", 0.2758, 0.6871, 0.6903], ["H", "2i", 0.0424, 0.2633, 0.1606], ["H", "2i", 0.0894, 0.3994, 0.2306], ["H", "2i", 0.192, 0.4079, 0.9143], ["H", "2i", 0.1655, 0.5835, 0.572], ["H", "2i", 0.2435, 0.0309, 0.175], ["H", "2i", 0.2307, 0.0932, 0.4051], ["H", "2i", 0.2818, 0.5436, 0.9695], ["H", "2i", 0.4393, 0.1245, 0.0304], ["H", "2i", 0.3998, 0.793, 0.8017], ["H", "2i", 0.5113, 0.695, 0.3552]], "relaxed_in": "r²SCAN+rVV10", "starting_structure": "a measured one from the Crystallography Open Database"}, "ground_state": {"method": "r²SCAN+rVV10", "program": "dft", "energy_above_hull_meV_per_atom": 247, "magnetic_order": "ferromagnetic", "kind_of_order_is_decided_in_this_method": false}, "notes_on_the_results": {"notes": ["The Born charges, as means over directions and each element's atoms, are 2.32 for Mn, 0.29 for C, −1.31 for O, −0.47 for N and 0.24 for H. A line's dipole needn't follow from the mean Born charges, since their principal values run from −1.21 to 2.64 for C, from −2.18 to −0.59 for O, from −2.81 to 4.12 for N and from −0.16 to 1.50 for H.", "The polar mode at 47 cm⁻¹ is so soft that it would need more k-points than we allow.", "The lowest vibration at Γ, at 47 cm⁻¹, is too near zero to tell whether the crystal would distort.", "The remaining notes are on the crystal's structure and ground state.", "Its volume ends 6% smaller than in the measured structure from which it began. The calculation leaves out thermal and zero-point expansion.", "The magnetic order is undecided, since the lowest states are too close to rank with confidence."]}, "run_times": {"this_property": ["r²SCAN+rVV10 finite-difference Γ-point phonons with their ground state (51 atoms, 96 k-points, spin-polarised): 49 min on 16 vCPUs (AMD EPYC).", "r²SCAN+rVV10 single point with Berry-phase polarisation, 154 runs (51 atoms, 112 k-points, spin-polarised): 33 s to 3.2 min each on 16 vCPUs, summing to 3.7 h.", "HSE06 single point (51 atoms, 24 k-points, spin-polarised): 2.4 min on 16 vCPUs (Intel Xeon).", "HSE06 DFPT permittivity and Born charges with their ground state (51 atoms, 24 k-points, further k-points of its own for the field's response, spin-polarised): 24 min on 32 vCPUs (Intel Xeon).", "Together these used 85 vCPU-hours."]}}